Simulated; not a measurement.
{"material": "A free film of polar orthorhombic (Pca2₁) Hf0.5Zr0.5O2 with (001) faces, 6 layers of cations thick, at its crystal's own lattice, with 1 × (O replaced by 2 Cl) on each face of the cell", "series": ["A free film of polar orthorhombic (Pca2₁) Hf0.5Zr0.5O2 with (001) faces, 6 layers of cations thick, at its crystal's own lattice, with both faces ended alike. What changes is the ending.", "A free film of a compound in the phase polar orthorhombic (Pca2₁) with (001) faces, 6 layers of cations thick, at its crystal's own lattice, with 1 × (O replaced by 2 Cl) on each face of the cell. What changes is the compound.", "A free film of Hf0.5Zr0.5O2 with faces that come from the fluorite cube's {100}, 6 layers of cations thick, at its crystal's own lattice, with 1 × (O replaced by 2 Cl) on each face of the cell. What changes is the phase and its face."], "method": "Plane-wave PAW DFT in VASP 6.6.1, with static nuclei and a 600 eV cutoff, on a neutral periodic film of Zr6Hf6O22Cl4 with 14 Å of vacuum and a dipole correction. It was cut from the crystal's r²SCAN+rVV10 structure (indexed on a cell of 5.249, 5.038 and 5.061 Å at 90.0°, 90.0° and 90.0°), with a face of 5.038 × 5.249 Å at 90.0°. Hf and Zr fill alternate planes, which cross the film. Energies are on a 2×2 k-mesh that is shifted off Γ. Levels are on a 2×2 one with Γ, which can miss a band's edge, and so are HSE06's energies, as differences from r²SCAN+rVV10's. One-shot HSE06 is HSE06's energy and levels on r²SCAN+rVV10's orbitals, without self-consistency. There is no vibrational energy, substrate or electrode. The learned potential PET-MAD, with an electrostatic term of ours, relaxed 858 arrangements of a face on 1 cut of the crystal, with the inside held, and then 52 whole films. It also relaxed 2 starts made from the forms that like films take at another thickness or strain, in a smaller cell or in a like compound, or from its own with Hf and Zr exchanged. This film comes from such a start. With steps from PET-MAD, r²SCAN+rVV10 relaxed 5 structures, and this is the lowest. The others ended +0.09, +0.10, +0.10 and +0.11 eV from it. One that only DFT keeps may have little or no barrier against leaving its phase. No larger cell was searched, and no other phase unless this film or a like one fell into it. Every atom was free, with no symmetry. The other functionals' values are single points on that structure and on its crystal's. By our own marks, a film keeps its phase if at most a twentieth of its middle layers' bonds break, as few are new, and as vectors they lie within 0.35 Å of the crystal's on average. A bond that moves by over 1.2 Å counts as broken.", "known_errors": ["We have no measured energy for this sort of ending.", "The crystals' ionisation energies in HSE06, one-shot or self-consistent, against 9 from photoemission on oxides and GaN: 7% off on average (our mark is 10%), and 3 are too large in size; the changes between them are 71% off (mark 50%), and 24 of 27 go the right way. This missed our marks.", "A search with twice the effort, from another seed, found a lower form, by over 0.02 J/m², in 3 of 34 films with an ending or moved ions that keep their phase. The largest gain was 0.09 J/m², or 8% of their mean surface energy.", "The records give the forms so found, but a film with no such start may have missed as much.", "In PBEsol, Quantum ESPRESSO's energies for each area differ from VASP's by 1.1% on average, in 82 of our bare films.", "On average over the 306 of our bare Hf0.5Zr0.5O2 films that had both, one-shot HSE06 differs from self-consistent HSE06 by 0.2% in the energy for each area, +0.05 eV (+0.6%) in the ionisation energy and +0.13 eV (+2.4%) in the gap."], "doubts": ["Some of these results are doubtful; see the notes after them."], "thickness_at_the_crystal's_density_nm": 1.52, "r²SCAN+rVV10_phase": "Of the 42 bonds that its middle has as cut, it has broken 8, and it has made 2 new. As vectors they lie 0.74 Å from the crystal's. The coordination there is 6.8. So it has left its phase, as it was cut. Of the compound's crystals that we calculated, each turned and strained to fit, the nearest to its middle is monoclinic (P2₁/c), with the atoms a root-mean-square 0.06 Å off, and the next is non-polar orthorhombic (Pbcn), at 0.40 Å.", "energies": {"about": "The film's energy over that of its crystal and the gases, for the area of its two faces, so it's their mean. The cell takes up 4 HCl and gives off 2 H2O, as free molecules at 0 K.", "excess_energy_J_per_m2": {"r²SCAN+rVV10": 1.202, "r²SCAN": 1.073, "PBEsol": 0.965, "LDA": 0.986, "one-shot HSE06": 0.948, "HSE06": 0.942, "spread_as_percent_of_the_main_value": 22}, "the_compound's_usual_phase": "monoclinic (P2₁/c)", "the_film's_energy_over_that_phase's_crystal_and_the_gases_meV_per_cation": {"r²SCAN+rVV10": 369.9, "r²SCAN": 350.4, "PBEsol": 321.1, "LDA": 315.2, "one-shot HSE06": 327.6, "HSE06": 326.3}, "its_own_crystal's_part_of_that_meV_per_cation": {"r²SCAN+rVV10": 39.3, "r²SCAN": 55.3, "PBEsol": 55.8, "LDA": 43.9, "one-shot HSE06": 66.7, "HSE06": 67.1}, "coverage": "3.78 × (O replaced by 2 Cl) per nm²", "energy_of_the_change_from_the_bare_film_eV": {"for": "each (O replaced by 2 Cl)", "r²SCAN+rVV10": -0.953, "r²SCAN": -0.661, "PBEsol": -0.743, "LDA": -1.229, "one-shot HSE06": -0.6, "HSE06": -0.605, "methods_agree_on_the_sign": "yes"}}, "r²SCAN+rVV10_stress": {"about": "The film's stress beyond its crystal's, as the mean of its two faces. It's positive where a face would shrink, and x is along the cell's first axis.", "excess_stress_N_per_m": {"xx": -8.15, "yy": -5.8, "xy": 0.22}}, "r²SCAN+rVV10_polarisation": {"the_crystal's_bound_charge_by_formal_charges": "0.91 e on each face of the cell (55 μC/cm²), positive on the bottom"}, "levels_eV": {"the_top's_vacuum_over_the_bottom's": {"r²SCAN+rVV10": 0.19, "r²SCAN": 0.19, "PBEsol": 0.16, "LDA": 0.16, "HSE06": 0.21}, "about_the_edges": "Against the vacuum beside each face. The film's own edges are its last filled and first empty levels, wherever in the film they lie.", "the_film's_own_edges": {"r²SCAN+rVV10": {"top": {"ionisation_energy": 8.07, "electron_affinity": 4.33}, "bottom": {"ionisation_energy": 7.88, "electron_affinity": 4.14}, "gap": 3.74}, "one-shot HSE06": {"top": {"ionisation_energy": 8.75, "electron_affinity": 3.89}, "bottom": {"ionisation_energy": 8.56, "electron_affinity": 3.7}, "gap": 4.86}, "HSE06": {"top": {"ionisation_energy": 8.72, "electron_affinity": 4.01}, "bottom": {"ionisation_energy": 8.51, "electron_affinity": 3.8}, "gap": 4.71}}, "a_triplet's_energy_over_this_state_in_r²SCAN+rVV10": "about 4.2. "}, "r²SCAN+rVV10_structure": {"about": "Coordinations are Hoppe's effective ones, with their weighted bond lengths. An anion's charge is Bader's, with its hydrogens'. A face's anions are those down to 1.2 Å under its outer layer of cations.", "space_group_within_0.05_A": "P1", "its_cut_leaves_two_like_faces": false, "the_crystal": {"coordination": 6.8, "bond_A": 2.139, "bader_charge_e": 2.67, "anions": ["4 O on 3 cations at 2.11 Å, -1.33 e", "4 O on 4 cations at 2.18 Å, -1.34 e"]}, "layers_of_cations_from_the_top": {"coordination": [5.4, 6.6, 6.8, 6.8, 6.5, 5.4], "bond_A": [2.166, 2.116, 2.119, 2.122, 2.116, 2.159], "bader_charge_e": [2.55, 2.66, 2.66, 2.66, 2.66, 2.55]}, "spacings_between_them_A": [2.367, 2.83, 2.308, 2.83, 2.393], "their_changes_from_the_crystal's_percent": [-6.5, 11.8, -8.8, 11.8, -5.4], "each_face's_anions_and_any_foreign_ones_inside": {"top": ["1 Cl on 1 cation at 2.39 Å, -0.62 e", "1 Cl on 2 cations at 2.53 Å, -0.64 e", "1 O on 2 cations at 1.93 Å, -1.18 e", "2 O on 4 cations at 2.19 Å, -1.36 e"], "bottom": ["1 Cl on 1 cation at 2.38 Å, -0.62 e", "1 Cl on 2 cations at 2.54 Å, -0.66 e", "1 O on 2 cations at 1.93 Å, -1.20 e", "2 O on 4 cations at 2.20 Å, -1.36 e"]}, "cell_A": [[5.038, 0.0, 0.0], [-0.002, 5.249, 0.0], [0.0, 0.0, 31.3]], "fractional_positions": {"Cl": "0.0505 0.2011 0.7762; 0.4695 0.6853 0.7601; 0.9788 0.0237 0.2421; 0.5413 0.5429 0.2238", "O": "0.5881 0.1748 0.7243; 0.9943 0.5969 0.6759; 0.0270 0.0855 0.6739; 0.4961 0.5679 0.6630; 0.5205 0.0429 0.6486; 0.0894 0.4916 0.5957; 0.9346 0.9992 0.5940; 0.5931 0.3291 0.5723; 0.4295 0.8222 0.5715; 0.0003 0.7532 0.5100; 0.0119 0.2514 0.5095; 0.4985 0.2287 0.4936; 0.5130 0.7314 0.4927; 0.9061 0.1365 0.4330; 0.0984 0.6516 0.4313; 0.4163 0.9950 0.4075; 0.5987 0.4946 0.4060; 0.0638 0.3613 0.3596; 0.9836 0.9063 0.3398; 0.5449 0.4063 0.3261; 0.4959 0.9188 0.3260; 0.0826 0.5113 0.2827", "Zr": "0.2650 0.3373 0.7119; 0.7911 0.3271 0.6300; 0.2973 0.4950 0.5381; 0.7960 0.4857 0.4641; 0.2975 0.6686 0.3732; 0.7528 0.6776 0.2881", "Hf": "0.7078 0.8560 0.6967; 0.2177 0.8175 0.6274; 0.7200 0.9994 0.5385; 0.2166 0.9830 0.4651; 0.7220 0.1590 0.3752; 0.2111 0.1870 0.3073"}}, "notes_on_the_results": {"doubts": ["This film has left the phase that it was cut from, so its values are those of the lowest form that was found, and its energy for each area isn't that phase's surface energy. ", "The bare film leaves this phase, so the energy of the change from it includes that, and is only rough. "]}, "run_times": ["a crystal's r²SCAN+rVV10 relaxation in VASP, with steps from PET-MAD, 6 runs (12 to 24 atoms): 219 to 776 s each on 16 vCPUs (AMD EPYC, Intel Xeon).", "a search of the faces with the learned potential PET-MAD, 5 runs (36 to 38 atoms): 220 to 459 s each on 16 vCPUs (AMD EPYC, Intel Xeon).", "a film's r²SCAN+rVV10 relaxation in VASP, with steps from PET-MAD, 16 runs (36 to 38 atoms): 613 to 4,136 s each on 16 vCPUs (AMD EPYC, Intel Xeon).", "relaxations with the learned potential PET-MAD, 4 runs (36 to 38 atoms): 30 to 91 s each on 8 vCPUs (AMD EPYC, Intel Xeon).", "a film's single points in VASP, in r²SCAN+rVV10, r²SCAN, PBEsol and the LDA, with Bader's charges by critic2, 2 runs (36 to 38 atoms): 469 to 739 s each on 16 vCPUs (AMD EPYC, Intel Xeon).", "a film's r²SCAN+rVV10 single point in VASP, as a triplet (38 atoms): 2,259 s on 16 vCPUs (AMD EPYC).", "a film's one-shot HSE06 single point in VASP, after one in r²SCAN+rVV10, 2 runs (36 to 38 atoms): 390 to 468 s each on 16 vCPUs (AMD EPYC, Intel Xeon).", "a film's HSE06 single point in VASP, after one in r²SCAN+rVV10, 2 runs (36 to 38 atoms): 2,094 to 3,750 s each on 32 vCPUs (AMD EPYC).", "a crystal's single points in VASP, in r²SCAN+rVV10, r²SCAN, PBEsol and the LDA, with Bader's charges by critic2 (12 atoms): 192 s on 8 vCPUs (AMD EPYC).", "a crystal's one-shot HSE06 single point in VASP, after one in r²SCAN+rVV10, 3 runs (12 atoms): 125 to 210 s each on 8 vCPUs (AMD EPYC).", "a crystal's HSE06 single point in VASP, after one in r²SCAN+rVV10 (12 atoms): 576 s on 16 vCPUs (Intel Xeon).", "a crystal's single points in VASP, in r²SCAN+rVV10, r²SCAN, PBEsol and the LDA, with Bader's charges by critic2, 2 runs (12 atoms): 215 to 322 s each on 16 vCPUs (AMD EPYC).", "a crystal's HSE06 single point in VASP, after one in r²SCAN+rVV10, 2 runs (12 atoms): 929 to 1,308 s each on 32 vCPUs (AMD EPYC).", "a molecule's r²SCAN+rVV10 relaxation in VASP, and its single points in the other functionals, 2 runs (2 to 3 atoms): 239 to 457 s each on 16 vCPUs (AMD EPYC)."]}